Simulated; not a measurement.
{"formula": "TiGe2O6", "space_group": "C2/c", "property": "point defect", "of": {"defect": "Ge on Ti's site"}, "method": {"name": "r²SCAN supercell at one k-point, searched from several starting structures in PBEsol, corrected for its size, and set against HSE06's band edges", "program": "VASP 6.6.1, with our DFT code for the band edges and the permittivity, and pydefect 0.10.1 for the correction", "known_error": "This sort of defect wasn't checked systematically, but donors' levels deeper than 0.1 eV were 0.4 eV from measured ones on average, and anion vacancies' 0.6 eV, and localised holes were up to 0.8 eV too deep; formation energies were 0.5 eV off for Schottky and Frenkel pairs, nearly all in halides, and a like calculation of neutral oxygen vacancies was 0.8 eV off."}, "notes": ["Charges from +2 to −2 were calculated, in a supercell of 72 atoms whose images lie 10.0 Å apart. There, at one mean-value k-point, away from Γ, VASP relaxed 19 defect structures with PBEsol, and then, with r²SCAN, the best at each charge that the defect held. A relaxation stops, often at its first step in the second functional, once it is predicted to gain under 4 meV more in the first or 8 meV in the second, and that gain is counted. One that runs out of steps may have up to 50 meV left. The size correction (after Kumagai and Oba) uses a static permittivity of 9.3 to 13.0 by axis.", "An electron that might trap itself beside it wasn't sought. Only the nearest neighbours are listed, so longer bonds may be left out. In such a compound of Ti, HSE06's gap may be too wide as well as too narrow, and the levels' depths err with it. The edges' error also passes into the formation energies of charged states, and of those with a shallow or localised carrier.", "The remaining notes are on the crystal's structure and ground state.", "In a wide-gap oxide of Ti, V, Nb, Ta, Mo or W, the gap in r²SCAN is typically 0 to 15% below the measured edge of absorption, by our tests."], "caution": "Some of these results are doubtful; see the notes after them.", "values": {"host_band_gap_eV": 5.13, "stable_charges": [1, 0], "further_charges_may_be_stable": true, "transition_levels": [{"charges": "+1/0", "above_valence_band_eV": 1.0, "below_conduction_band_eV": 4.12, "kind": "hole localised at the defect"}], "formation_energy_with_fermi_level_at_valence_band_top_eV": {"+2": -0.44, "+1": -0.56, "0": 0.44}, "formation_energy_with_fermi_level_in_mid_gap_eV": 0.44, "growth_for_these_energies": {"favours_the_defect": "most", "chemical_potentials_from_elements_at_0_K_eV": {"Ge": -3.25, "Ti": -7.78}, "in_equilibrium_with": ["the phases into which the crystal would decompose, in its place", "solid GeO₂ from the Materials Project", "solid TiO₂ from the Materials Project"]}, "unpaired_electrons": {"+1": 1, "0": 0}, "capture_of_a_carrier": {"charge_before": 1, "captures": "electron", "zero_phonon_line_eV": 4.12, "relaxation_energy_eV": 1.44, "mean_phonon_energy_meV": 51, "huang_rhys_factor": 28.3, "classical_barrier_to_nonradiative_capture_eV": 1.25, "emission_peak_if_radiative_eV": 2.69, "emission_width_at_300_K_eV": 0.73}}, "structure": {"cell": {"a": 9.969, "b": 8.89, "c": 5.554, "beta": 109.84}, "sites": [["Ti", "4e", 0, 0.1019, 0.25], ["Ge", "8f", 0.2049, 0.4139, 0.2572], ["O", "8f", 0.1075, 0.0681, 0.6251], ["O", "8f", 0.1346, 0.5232, 0.4444], ["O", "8f", 0.1418, 0.23, 0.2448]], "relaxed_in": "r²SCAN", "starting_structure": "a calculated one from the Materials Project"}, "ground_state": {"method": "r²SCAN", "program": "our DFT code", "energy_above_hull_meV_per_atom": 51, "magnetic_order": "none"}, "notes_on_the_results": {"notes": ["Aligned by the mean electrostatic potential, HSE06's valence-band top lies 0.80 eV below r²SCAN's, and its conduction-band bottom 0.53 eV above r²SCAN's, whose gap is 3.80 eV with the supercell's settings. Unless it is said below, a deep level stays put while those edges move, so its depth changes by that edge's shift.", "At the level (+1/0) the hole is localised on a single O (one with 2 Ge neighbours). Its energy is taken from the orbital that it empties, in the distorted cell with that orbital filled, since r²SCAN would spread it out, and moves with the valence-band top from r²SCAN to HSE06.", "At a charge of 0, it has 6 O at 1.84 to 1.99 Å, where Ti had 6 O at 1.82 to 2.10 Å. At a charge of −2, it has 6 O at 2.16 to 2.31 Å, where Ti had 6 O at 1.82 to 2.10 Å, and 2 O atoms have moved 0.8 to 0.9 Å off their sites. At a charge of +1 the defect has the localised hole. 81% of its orbital is on one O. The O's 2 bonds to Ge, of 1.76 to 1.84 Å, lengthen by between 0.07 and 0.24 Å. The angle between those two bonds opens from 146° to 159°.", "At a charge of +2 it or the atoms near it can rearrange, but the best such structure that was found misses being stable by 0.12 eV where it comes nearest: it has 6 O at 1.82 to 2.00 Å, where Ti had 6 O at 1.82 to 2.10 Å, and lies 0.3 Å off the site, and 2 O atoms have moved 0.9 Å off their sites, and two O have formed a bond of 1.54 Å.", "These energies put the crystal 51 meV per atom above its competing phases of other formulas, so it is taken as level with them, which narrows the chemical potentials' range or fixes them.", "At a charge of +1 the defect can capture an electron from the conduction-band bottom, which frees 4.12 eV. The atoms then move, by 6.1 amu^½ Å in mass-weighted distance, and give 1.44 eV to phonons, so the emission peaks at 2.69 eV. Of that relaxation, 0.32 eV is the correction for the cell's size, mostly for the ions' polarisation beyond it. The motion and its forces are only those within the cell. By the forces that set off that motion, the phonons' mean energy is 51 meV, and so the Huang–Rhys factor is 28. That makes the band 0.64 eV wide at half its height in the cold, and 0.73 eV at 300 K. The two states' parabolas cross 1.3 eV up, which is the classical barrier to capture without light. Any error in HSE06's gap passes into these energies. Stiff modes rule the phonons' mean energy, so the Huang–Rhys factor is a lower bound. The electron is taken from its band's edge, though by this method it first traps itself in this crystal, by 0.65 eV, which would lower the zero-phonon line by as much. In our tests in GaN, this method's emission peaks were 0.15 to 0.9 eV too low.", "These further numbers aren't settled. With a calculated band mass of 2.5 free-electron masses, a hydrogen-like model would bind the hole at a charge of −1 by roughly 1.2 eV, though it doesn't hold for so tight an orbit.", "At a charge of −2, but for the move of the conduction-band bottom to HSE06's, electrons are bound hardly more deeply than in the perfect crystal, if at all, and may lie on the host. So that charge isn't counted. By this method a hole also traps itself in the perfect crystal, by 0.80 eV, so no more than the rest of its depth binds it to the defect. Whether a charge more negative than 0 is stable isn't known, since that turns on an energy that this method can't give.", "These numbers aren't settled, and are only for information. With the Fermi level at the valence-band top, the formation energy came out at 10.48 eV at a charge of −2. Counted from the valence-band top, the runs put the level (0/−2) at 5.02 eV.", "O₂ is taken as no richer than at 1000 K and 1 bar, and all else is at 0 K. With the Fermi level less than 0.56 eV above the valence-band top its energy is below zero, so it would form until it had pushed the Fermi level back. No growth is in equilibrium with so unstable a crystal. Its own atoms' chemical potentials are on average 0.05 eV higher than those that are used, and one element's may be many times that, which would shift the formation energies, but not the levels.", "The remaining notes are on the crystal's structure and ground state.", "The crystal's relaxation moved far from the starting structure."]}, "run_times": {"this_property": ["Our DFT code, r²SCAN single point (18 atoms, 36 k-points): 6 s on 4 vCPUs (AMD EPYC).", "Our DFT code, HSE06 single point with band energies (18 atoms, 30 k-points, bands at 3 k-points): 42 s on 16 vCPUs (AMD EPYC).", "Our DFT code, r²SCAN single point with band energies (18 atoms, 90 k-points, bands at 4 k-points): 39 s on 4 vCPUs (AMD EPYC 7R43).", "Our DFT code, r²SCAN DFPT Γ-point phonons, permittivity and Born charges with their ground state (18 atoms, 36 k-points, further k-points of its own for the field's response): 60 s on 16 vCPUs (Intel Xeon).", "pydefect, finite-size charge corrections, 22 runs: 2 to 4 s each on 4 vCPUs, summing to 55 s.", "Its runs, timed or not, include those on the perfect crystal, and any on an element, but not those behind its hull of competing phases."]}}